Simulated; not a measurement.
{"material": "amorphous Hf₉₅Zr₅ oxide", "family": "amorphous high-κ oxides", "design": {"base": "Hf", "second": "Zr", "second_percent": 5, "third": null, "third_percent": 0, "fourth": null, "fourth_percent": 0, "nitrogen": 0}, "nominal_atomic_percent": {"Hf": 31.67, "O": 66.67, "Zr": 1.67}, "method": "One cell of this glass, which learned potentials quenched from the melt and DFT then relaxed. One cell's values scatter about the glass's. Springs kept the hot anions from pairing. So fast a quench leaves more disorder than a real glass has, and the composition may really crystallise or unmix. VASP then calculated the cells in r²SCAN+rVV10 at one k-point, without spin. A cell counts as relaxed if no force is over 0.15 eV/Å. A learned potential proposes how the ions follow a strain or a field, and directions in which it slides are pinned. That can leave one cell's modulus a fifth too high. The moduli are Voigt's averages, an upper bound. Neighbours are counted within 1.32 times the cation's usual distance to its three nearest anions, and their means are over the cations. The mean bond length averages each kind of bond's median. The formation energy is from the elements' crystals and molecules, whose runs had their own cutoff and k-meshes, with no correction. The electrons' responses are plain r²SCAN's. The spectrum is of independent electrons on a finer mesh, with the empty bands raised by HSE06's shift. Tauc's line is fitted where α is 30,000 to 200,000 per cm, and no gap is given where it ends well below the cells' lowest transitions. The index is at 633 nm, from ε∞ in a finite field, with that spectrum's dispersion.", "check_against_measurements": {"summary": "Against measurements on dense films and bulk glasses of oxides and oxynitrides, this method's mean error, and its root-mean-square error in a change, were: density 1% low and 5% (45 cases); Young's modulus 18% low and 21% (29 cases); index 1% high and 3% (34 cases); dielectric constant κ 3% low and 37% (76 cases); Tauc gap 13% low and 23% (31 cases, and 1 with no value). Over amorphous materials of all sorts, they were 1% high and 2% for 50 bond lengths, and 1% high and 13% for 53 coordination numbers. No formation energy or thermal conductivity was compared.", "properties": {"density": {"bar": "met", "least_change_taken_as_resolved": "12%"}, "Young's modulus": {"bar": "missed, with an error in a change of 21% (23% among films), against a bar of 11% and 64% for predicting no change", "least_change_taken_as_resolved": "26%"}, "refractive index": {"bar": "missed, with an error in a change of 4.1% among films, against a bar of 3.5% and 19% for predicting no change", "least_change_taken_as_resolved": "7%"}, "dielectric constant κ": {"bar": "missed, with an error in a change of 37% (45% among films), against a bar of 15% and 90% for predicting no change", "least_change_taken_as_resolved": "57%"}, "Tauc gap": {"bar": "missed, with an error in a change of 23%, against a bar of 9% and 39% for predicting no change", "least_change_taken_as_resolved": "26%"}, "mean bond length": {"bar": "missed, with an error in a change of 2.7% among films, against a bar of 2% and 22% for predicting no change", "least_change_taken_as_resolved": "4%"}, "mean coordination number": {"bar": "missed, with an error in a change of 13% (15% among films), against a bar of 10% and 69% for predicting no change", "least_change_taken_as_resolved": "17%"}}}, "atoms_in_the_cell": {"Hf": 31, "O": 66, "Zr": 2}, "density_g_per_cm3": 9.26, "youngs_modulus_gpa": 155.745, "mean_coordination": 6.545, "mean_bond_length_angstrom": 2.1, "formation_energy_ev_per_atom": -3.744, "static_dielectric_constant": 19.374, "refractive_index": 2.097, "tauc_gap_ev": 5.546, "bulk_modulus_gpa": 126.822, "shear_modulus_gpa": 60.118, "electronic_dielectric_constant": 4.273, "hse06_gap_between_levels_at_gamma_ev": 5.238, "failures": [], "structure_from_the_learned_potential": {"cubic_cell_side_angstrom": 10.692, "positions_angstrom": {"Hf": [[2.571, 3.065, 2.011], [8.345, 9.942, 3.006], [7.226, 3.276, 0.523], [3.346, 9.027, 2.013], [5.821, 0.406, 8.984], [9.202, 5.455, 5.481], [3.624, 1.779, 6.902], [4.253, 5.68, 6.296], [2.673, 4.298, 9.42], [10.354, 2.441, 1.46], [9.057, 7.971, 9.184], [9.257, 10.423, 6.003], [1.185, 6.529, 7.058], [6.47, 7.045, 4.154], [4.928, 3.455, 4.165], [10.567, 2.569, 6.305], [6.908, 2.848, 6.91], [6.387, 8.517, 0.549], [6.794, 8.347, 7.067], [1.879, 0.758, 4.309], [9.464, 1.025, 9.136], [6.059, 5.641, 8.993], [3.535, 8.756, 6.912], [4.59, 5.747, 1.111], [0.426, 8.042, 3.539], [9.614, 4.695, 8.746], [0.376, 9.444, 0.433], [0.738, 5.989, 0.753], [8.44, 5.992, 1.729], [5.606, 0.774, 1.771], [8.087, 2.558, 3.753]], "O": [[4.488, 10.311, 3.167], [8.67, 3.684, 2.056], [1.22, 1.556, 2.508], [8.402, 1.649, 5.772], [6.731, 9.278, 9.349], [3.314, 10.575, 5.817], [7.568, 6.909, 5.813], [9.951, 6.611, 7.892], [1.815, 2.928, 0.098], [10.691, 0.833, 4.924], [2.817, 5.423, 7.736], [4.013, 4.371, 2.529], [8.442, 4.28, 7.007], [9.481, 9.824, 9.892], [10.215, 2.829, 8.39], [5.785, 4.732, 7.267], [2.321, 9.905, 0.475], [3.713, 0.207, 8.654], [4.741, 7.519, 2.159], [8.134, 7.462, 0.273], [7.47, 6.92, 8.441], [5.351, 1.705, 5.59], [0.771, 4.139, 1.973], [5.287, 7.028, 10.343], [1.859, 8.332, 7.817], [7.258, 10.26, 1.32], [6.2, 1.614, 10.64], [9.525, 5.222, 0.13], [9.205, 1.192, 2.642], [0.147, 6.787, 5.193], [3.75, 1.628, 1.015], [7.494, 4.242, 9.419], [5.148, 5.573, 4.451], [4.821, 9.852, 0.636], [2.845, 7.161, 5.798], [1.732, 7.689, 1.823], [6.584, 5.191, 1.218], [10.245, 6.592, 2.38], [0.446, 0.84, 10.558], [3.83, 3.747, 5.846], [5.549, 10.021, 7.111], [8.693, 9.071, 7.44], [7.363, 8.049, 2.622], [5.322, 2.194, 8.027], [3.396, 2.125, 3.696], [0.14, 7.654, 10.291], [0.258, 4.626, 6.669], [8.067, 5.729, 3.73], [1.809, 2.097, 5.969], [6.844, 0.681, 3.563], [5.262, 8.331, 5.245], [10.094, 9.301, 2.098], [10.411, 0.594, 7.423], [6.817, 3.577, 4.955], [2.683, 5.498, 0.504], [9.737, 9.158, 4.49], [0.861, 5.194, 9.414], [2.642, 2.506, 8.522], [7.633, 1.211, 8.246], [9.671, 3.611, 4.64], [7.431, 9.664, 5.188], [4.946, 7.286, 7.593], [8.936, 2.292, 10.674], [1.942, 9.495, 3.599], [4.669, 4.475, 10.055], [6.234, 2.728, 2.397]], "Zr": [[5.53, 10.471, 4.958], [2.54, 1.07, 10.17]]}}, "structure_relaxed_by_dft": {"cubic_cell_side_angstrom": 10.669, "positions_angstrom": {"Hf": [[2.561, 3.052, 2.013], [8.335, 9.928, 3.016], [7.196, 3.27, 0.502], [3.343, 9.003, 1.996], [5.795, 0.386, 8.966], [9.184, 5.451, 5.472], [3.607, 1.797, 6.861], [4.24, 5.687, 6.27], [2.668, 4.286, 9.403], [10.331, 2.46, 1.439], [9.03, 7.957, 9.167], [9.239, 10.401, 5.996], [1.186, 6.503, 7.057], [6.463, 7.026, 4.132], [4.925, 3.454, 4.144], [10.532, 2.566, 6.287], [6.883, 2.842, 6.907], [6.379, 8.495, 0.564], [6.786, 8.32, 7.047], [1.871, 0.753, 4.291], [9.439, 1.026, 9.112], [6.025, 5.642, 8.964], [3.523, 8.769, 6.966], [4.578, 5.741, 1.11], [0.438, 8.014, 3.534], [9.579, 4.685, 8.726], [0.359, 9.433, 0.433], [0.743, 5.985, 0.739], [8.428, 5.973, 1.728], [5.588, 0.778, 1.775], [8.076, 2.562, 3.744]], "O": [[4.474, 10.279, 3.16], [8.648, 3.69, 2.041], [1.203, 1.561, 2.506], [8.397, 1.657, 5.762], [6.734, 9.254, 9.339], [3.305, 10.552, 5.802], [7.567, 6.892, 5.799], [9.921, 6.598, 7.867], [1.785, 2.919, 0.099], [10.666, 0.817, 4.91], [2.82, 5.394, 7.716], [4.012, 4.355, 2.511], [8.433, 4.259, 6.979], [9.446, 9.809, 9.88], [10.194, 2.822, 8.369], [5.771, 4.727, 7.233], [2.309, 9.886, 0.478], [3.69, 0.154, 8.618], [4.77, 7.513, 2.16], [8.109, 7.434, 0.269], [7.457, 6.894, 8.422], [5.348, 1.701, 5.592], [0.773, 4.146, 1.961], [5.259, 7.025, 10.317], [1.846, 8.304, 7.854], [7.234, 10.235, 1.338], [6.188, 1.598, 10.617], [9.496, 5.205, 0.118], [9.176, 1.194, 2.623], [0.158, 6.759, 5.184], [3.736, 1.631, 1.009], [7.463, 4.226, 9.373], [5.134, 5.562, 4.43], [4.81, 9.838, 0.621], [2.838, 7.179, 5.811], [1.747, 7.649, 1.821], [6.566, 5.186, 1.202], [10.223, 6.58, 2.371], [0.436, 0.841, 10.534], [3.826, 3.742, 5.829], [5.551, 9.998, 7.1], [8.672, 9.061, 7.431], [7.381, 8.021, 2.611], [5.297, 2.182, 8.022], [3.398, 2.113, 3.694], [0.13, 7.642, 10.275], [0.258, 4.618, 6.667], [8.034, 5.694, 3.726], [1.801, 2.109, 5.934], [6.82, 0.691, 3.567], [5.279, 8.296, 5.251], [10.067, 9.264, 2.101], [10.406, 0.592, 7.41], [6.802, 3.562, 4.946], [2.681, 5.493, 0.489], [9.727, 9.119, 4.494], [0.861, 5.193, 9.383], [2.65, 2.49, 8.509], [7.612, 1.195, 8.22], [9.661, 3.605, 4.623], [7.425, 9.648, 5.171], [4.935, 7.266, 7.592], [8.907, 2.296, 10.638], [1.937, 9.475, 3.574], [4.668, 4.453, 10.043], [6.22, 2.728, 2.388]], "Zr": [[5.51, 10.445, 4.954], [2.523, 1.065, 10.137]]}}, "run_times": ["melt and quench on the learned potential PET-MAD-S 1.6, 4 runs (99 atoms): 4,427 to 6,131 s each on 4 vCPUs (AMD EPYC).", "r²SCAN+rVV10 relaxation in VASP, 6 runs (99 atoms): 254 to 1,139 s each on 16 vCPUs (AMD EPYC, Intel Xeon).", "r²SCAN response to a field in VASP, 4 runs (99 atoms): 843 to 1,996 s each on 16 vCPUs (AMD EPYC, Intel Xeon).", "r²SCAN+rVV10 force constants in VASP, 4 runs (99 atoms): 534 to 1,005 s each on 16 vCPUs (AMD EPYC, Intel Xeon).", "r²SCAN+rVV10 elastic constants in VASP, 6 runs (99 atoms): 823 to 1,295 s each on 16 vCPUs (AMD EPYC, Intel Xeon).", "HSE06 levels in VASP, 4 runs (99 atoms): 173 to 1,068 s each on 16 vCPUs (AMD EPYC, Intel Xeon).", "r²SCAN optical spectrum in VASP, 4 runs (99 atoms): 512 to 818 s each on 16 vCPUs (AMD EPYC, Intel Xeon).", "melt and quench on the learned potential PET-MAD-S 1.6 (with VASP's single points, to correct its pressure), 2 runs (99 atoms): 7,315 to 7,684 s each on 4 vCPUs (AMD EPYC)."]}